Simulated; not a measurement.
{"formula": "La3GeSi", "space_group": "Pmmn", "property": "Bader charges", "method": {"name": "r²SCAN, with Bader's analysis of the density", "program": "our DFT code", "known_error": "In our tests on over 100 crystals, our DFT code's and VASP's mean charges of an element differed by 0.01 e in the median, and by about 0.3 e at most, in perchlorates, where our DFT code's match a calculation with all the electrons."}, "notes": ["Sites are numbered by element in the order of the structure's list, and are given only where an element's atoms differ by 0.05 e or more.", "A Bader charge is not an oxidation state: in a salt it's usually smaller, and in an alloy it also counts how the atoms share the space.", "Our own script averages the atoms' charges, and gives any maximum of the density on a bond between two like atoms of a non-metal or metalloid to those atoms.", "Electrons between the atoms, as in an electride, count as an atom's unless the density has a maximum there."], "caution": "The crystal's structure or ground state is in some doubt; see the notes after the results.", "structure": {"origin_choice": 2, "cell": {"a": 4.59, "b": 9.253, "c": 6.714}, "sites": [["La", "2a", 0.25, 0.25, 0.2512], ["La", "4e", 0.25, 0.0463, 0.7555], ["Ge", "2b", 0.25, 0.75, 0.4369], ["Si", "2b", 0.25, 0.75, 0.0569]], "relaxed_in": "r²SCAN", "starting_structure": "a calculated one from the Alexandria database"}, "values": {"mean_charges_e": {"La": 1.05, "Ge": -1.58, "Si": -1.56}, "charges_of_unlike_sites_e": {"La1": 0.8, "La2": 1.17}, "mean_basin_volumes_Å3": {"La": 27.2, "Ge": 31.0, "Si": 29.9}}, "ground_state": {"method": "r²SCAN", "program": "our DFT code", "energy_above_hull_meV_per_atom": 89, "magnetic_order": "ferromagnetic", "kind_of_order_is_decided_in_this_method": false}, "notes_on_the_results": {"notes": ["The remaining notes are on the crystal's structure and ground state.", "The magnetic order is undecided, since the lowest states are too close to rank with confidence. DFT often gives a metal weak moments that the real one lacks, so this one's may not be real."]}, "run_times": {"this_property": ["Our DFT code, r²SCAN single point with Bader charges (10 atoms, 320 k-points, spin-polarised): 72 s on 16 vCPUs (AMD EPYC)."]}}